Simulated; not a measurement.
{"formula": "Eu(SO4)Cl", "space_group": "P2_1/c", "property": "electric field gradients and quadrupole couplings", "method": {"name": "r²SCAN", "program": "dft", "known_error": "In our tests on 74 crystals, none a known magnet or with a U, 83 quadrupole couplings lay typically 10% from the measured ones, but small ones can be far off, and in four salts with nearly degenerate d orbitals Fe's Mössbauer splittings were mostly 1.6 to 3 times too large."}, "notes": ["The gradients are for atoms at rest. Vzz is the tensor's principal value of largest size. A coupling is the size of eQVzz/h, for the isotope's tabulated quadrupole moment Q (Stone, IAEA, INDC(NDS)-0833, 2021). A site's number counts its element's sites in the structure's order.", "Spin–orbit coupling is left out, which can move the gradients at and beside Eu. In our tests it moved some heavy elements' by next to nothing, and Bi's in Bi₂Se₃ by over half.", "The gradients are those of the magnetic state, whose order, uneven filling of the orbitals or slight distortion can give a site a gradient or an asymmetry that the structure's symmetry forbids. Where it makes a site's atoms differ, the largest is given. An NQR line leaves out the hyperfine field of that order, which would split it.", "The remaining notes are on the crystal's structure and ground state.", "r²SCAN can make the volume of a compound of divalent Eu 5% too small. It also binds trivalent Eu too weakly, by about 0.6 eV for each Eu atom beyond its usual error, in our test against measurement.", "r²SCAN can choose the wrong magnetic order in a metal."], "caution": "Some of these results are doubtful; see the notes after them.", "values": {"sites": {"Eu": {"Vzz_1e21_V_per_m2": null}, "S": {"Vzz_1e21_V_per_m2": 1.72, "asymmetry": 0.53, "isotope": "33S", "quadrupole_coupling_size_MHz": 2.88, "highest_NQR_line_MHz": 1.51}, "Cl": {"Vzz_1e21_V_per_m2": -4.82, "asymmetry": 0.56, "Vzz_axis": "at 78° to its shortest bond (to Eu)", "isotope": "35Cl", "quadrupole_coupling_size_MHz": 9.52, "highest_NQR_line_MHz": 5.0}, "O1": {"Vzz_1e21_V_per_m2": 13.6, "asymmetry": 0.12, "isotope": "17O", "quadrupole_coupling_size_MHz": 8.45, "highest_NQR_line_MHz": 2.53}, "O2": {"Vzz_1e21_V_per_m2": 13.7, "asymmetry": 0.2, "isotope": "17O", "quadrupole_coupling_size_MHz": 8.45, "highest_NQR_line_MHz": 2.52}, "O3": {"Vzz_1e21_V_per_m2": 13.6, "asymmetry": 0.18, "isotope": "17O", "quadrupole_coupling_size_MHz": 8.43, "highest_NQR_line_MHz": 2.51}, "O4": {"Vzz_1e21_V_per_m2": 13.5, "asymmetry": 0.07, "isotope": "17O", "quadrupole_coupling_size_MHz": 8.38, "highest_NQR_line_MHz": 2.51}}}, "structure": {"cell": {"a": 9.58, "b": 6.632, "c": 6.891, "beta": 105.27}, "sites": [["Eu", "4e", 0.2388, 0.096, 0.171], ["S", "4e", 0.3552, 0.559, 0.206], ["Cl", "4e", 0.0259, 0.1371, 0.8026], ["O", "4e", 0.2797, 0.7518, 0.1923], ["O", "4e", 0.2807, 0.071, 0.53], ["O", "4e", 0.3426, 0.0575, 0.8835], ["O", "4e", 0.4944, 0.0887, 0.2952]], "relaxed_in": "r²SCAN", "starting_structure": "a guess, made by putting other elements into another crystal's structure, and relaxing or resizing it with learned potentials"}, "ground_state": {"method": "r²SCAN", "program": "dft", "energy_above_hull_meV_per_atom": 0, "magnetic_order": "ferromagnetic", "kind_of_order_is_decided_in_this_method": false}, "notes_on_the_results": {"notes": ["In 10²¹ V/m², Vzz comes out as −7.74 (asymmetry 0.77) at Eu. That isn't given as a value, since the f shell isn't half full, and this calculation can't be relied on for which of its orbitals are filled.", "By Löwdin's projections, Cl's p orbital along the axis of Vzz holds 1.84 electrons, and the two across it 1.77 each on average. These counts move charge from anions to cations, so they compare only between sites with like neighbours, and to about 0.03 electron. In our tests an imbalance of under 0.2 electron followed the gradient poorly.", "At S, O1, O2, O3 and O4, a coarser mesh of k-points may change the gradient by up to a quarter, or by 0.04 × 10²¹ V/m² where it is small.", "The remaining notes are on the crystal's structure and ground state.", "Its Eu has a moment of about 6 μB, which marks it as trivalent, or nearly so. The real trivalent ion has no moment in its ground state, since its orbital moment, which is left out here, cancels its spin. r²SCAN also puts its one empty majority-spin 4f level at or just above the Fermi level, which closes any real gap or makes it far too narrow.", "The magnetic order is undecided, since the lowest states are too close to rank with confidence.", "The ground state's Fermi level lies about 0.3 eV below a gap of about 4.0 eV, with 4 holes between them for every 28 atoms. r²SCAN puts europium's filled 4f states too high, which often closes a gap, and then makes its magnetic order unreliable. In that functional the crystal's electrons nearly fill whole bands, so the real one may well be a semiconductor."]}, "run_times": {"this_property": ["r²SCAN single point with electric field gradients, 2 runs (28 atoms, spin-polarised): 3.4 min (240 k-points) and 4.5 min (150 k-points) on 16 vCPUs.", "r²SCAN single point (28 atoms, 224 k-points, spin-polarised): 8.8 min on 16 vCPUs (Intel Xeon).", "Together these used 4.5 vCPU-hours."]}}